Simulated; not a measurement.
{"film": "amorphous InGaZnO₄ of low density (5.53 g/cm³)", "defect": "an added H₂ molecule", "series": "H₂ molecules in amorphous InGaZnO₄ of low density (5.53 g/cm³), from site to site", "method": "Plane-wave PAW DFT in our DFT code, at the one k-point (¼, ¼, ¼) and at the film's own fixed lattice. r²SCAN found the structures, with the middle of a smooth cutoff at 330 eV in the searches and then at 540 eV. HSE06, DD-PBE0 and HISS are single points at those structures, at 510 eV. DD-PBE0 has 1/ε∞ = 0.292 of exact exchange, by the film's calculated ε∞, and HISS is a double range-separated hybrid. An even number of electrons was relaxed without spin, and then tested for a lower magnetic state in r²SCAN, but in the hybrids only at saddles with a narrow gap. \"HSE06, relaxed\" is no single point, but has each structure converged again in HSE06. At each charge DFT relaxed starting structures about the site, and for a full shell that stayed there a learned potential proposed more. The lowest form at the site was taken, which needn't be the lowest in the cell. Where hops were searched, it then settled, step by step, into any lower minimum that it reaches with its electrons kept, either over less than 0.2 eV or, if that minimum is no hop away, by a way no higher than its lowest hop. Values are for the settled form unless they say otherwise. Only intact H₂ was searched, and a split pair may lie lower. Its turning is treated as a harmonic vibration, which is crude in a wide void. A formation energy has the Fermi level at the conduction edge, counts O from ½O₂ and H from ½H₂ at rest, and has Kumagai and Oba's correction for a charge's images. A level (q/q′) is the Fermi level at which those charges tie. Levels are counted from the same method's conduction edge in the perfect cell, with its atoms at rest, so a negative one is in the gap and a positive one in the band. That edge is at Γ, from a 2×2×2 mesh. Electrons that spread over more than a quarter of the atoms are the band's, and give no value. Atoms' shares and charges, lengths and harmonic wavenumbers are r²SCAN's. A free energy adds the ideal gas and three modes for each atom that comes or goes, and no other change in the film's vibrations or edges. To see whether the glass itself had relaxed, each full shell's form was undone, with any missing O put back in the best of up to 25 holes. A form one hop away wasn't, and may include such a gain. It's the end of one of the lowest few hops, and others may end lower. In, Ga and Zn count as bonded to O within 2.65, 2.35 and 2.5 Å, and to H within 2.45, 2.2 and 2.25. A bond to O is broken or made if it passes that by 0.15 Å on both sides. Coordinates are in Å from the O, the vacant site, the H or the middle of two H.", "film's_making": "The film is modelled by 8 cubic, periodic and stoichiometric cells of 168 atoms, with no surface and no hydrogen of their own. A learned potential cooled each from a melt, at 10 K/ps from 1,900 to 700 K, in a swollen box that it then released, which left it less dense, with wider voids. r²SCAN relaxed the cells to zero pressure, though a cube keeps a shear stress of about 1 GPa, and aged them: it put a vacancy (neutral, and +2) or a proton at each O, or a hydride beside each metal atom, relaxed, undid that and relaxed again, and kept any form that was over 0.04 eV lower with no O–O or metal–metal bond. A wider search can still find lower ones. A sputtered or ALD film isn't made so, and its structure may differ.", "known_errors": "At 34 sites r²SCAN's search was repeated with twice the effort and another seed. Of their 60 forms, 49 kept their energy within 0.05 eV. Seven came out lower, by up to 0.4 eV (about 30% of r²SCAN's gap), and four higher, by up to 0.75. Forms in five compositions were relaxed again in cells eight times as large, in r²SCAN at the lower cutoff and with no new search. Some bare vacancies then gave their electrons to the band, and fell by 0.4 to 1.5 eV (30% of r²SCAN's gap or more), so the small cell can hold forms that a film wouldn't. They were all three neutral ones whose filled level lay within 0.3 eV of the conduction edge, three of 13 from there to 0.7, and seven of nine at +1 within 0.6, but none of 13 deeper forms. With electrons kept at the defect, 39 levels moved by 0.05 eV (root mean square; 4% of that gap), and 81 formation energies by 0.06, but 20 others, in which more than five atoms move over 0.5 Å, by 0.18 (15%). At the same structures, 16 r²SCAN levels differed in VASP by 0.04 eV, and 40 formation energies by 0.07 (root mean squares; 3 and 5% of the gap). From each method's conduction edge, 29 levels lay on average 0.57 eV higher in r²SCAN than in the RPA with G₀W₀'s edge, and 0.40 higher in HSE06 (19 and 14% of G₀W₀'s gap). DD-PBE0's and HISS's differed from the RPA's by 2 and 5% of it (root mean squares), though their gaps are 17% wider.", "lab_check": "We found no measured energy of H₂ in such a film, so that is unchecked. In crystalline ZnO, r²SCAN's harmonic H–H stretch was 1.4% under the one that measured lines imply.", "cell": {"atoms": "In24 Ga24 Zn24 O96", "side_Å": 13.11, "film's_density_g/cm³": 5.53}, "site": "cell 1, site 157, an O that was chosen beside its cell's widest void", "cell's_gap_eV": {"r²SCAN": 1.36, "HSE06": 2.53, "DD-PBE0": 3.64, "HISS": 3.42, "HSE06, relaxed": 2.61}, "charges": [{"charge": "0", "starting_structures": "33", "hydrogen_is": "H₂", "hydrogen": [{"nearest_O_Å": 2.74, "other_H_Å": 0.749, "Bader_charge_e": -0.01}, {"nearest_O_Å": 2.632, "other_H_Å": 0.749, "Bader_charge_e": 0.0}], "from_the_chosen_site_Å": 3.04, "film's_change": {"furthest_move": "O by 0.03 Å"}, "atoms_within_3.5_Å_xyz": "H 0.31 0.22 0.00; H -0.31 -0.22 0.00; In -0.75 1.72 2.24; O -2.73 -1.25 0.09; O 1.31 1.46 2.34; O -0.45 -3.02 -0.08; O 2.52 1.76 -0.48; O -0.44 2.71 -1.61; O -2.23 2.16 0.88; Ga -1.49 1.68 -2.65", "H's_wavenumbers_cm⁻¹": [4297, 518, 346, 256, 160, 121], "formation_energy_eV": {"r²SCAN": -0.1, "HSE06": -0.03, "DD-PBE0": -0.03, "HISS": -0.05, "HSE06, relaxed": -0.03}, "to_add_for_a_free_energy_eV": {"for its H, against 0.05 bar of H₂": {"100 °C": 0.51, "250 °C": 0.68, "400 °C": 0.86}}}], "note_on_the_runs": "A run of rough relaxations has up to four, with the time of all and the steps of the longest.", "run_times": ["rough r²SCAN relaxations of a search, in our DFT code, 11 runs (168 to 170 atoms): 42 to 599 s each on 8 vCPUs (AMD EPYC).", "relaxations with a learned potential, and not DFT (170 atoms): 6 s on one shared H100.", "r²SCAN relaxation and single point, in our DFT code (170 atoms): 209 s on 8 vCPUs (AMD EPYC).", "single points in HSE06, DD-PBE0, HISS, with the search for lower states, in our DFT code, 2 runs (168 to 170 atoms): 39 to 43 s each on one H200.", "HSE06 relaxation and single point, in our DFT code, 2 runs (168 to 170 atoms): 20 to 29 s each on one H200.", "r²SCAN force constants by finite differences, in our DFT code (170 atoms): 428 s on 8 vCPUs (AMD EPYC).", "the molecule H₂ in each method, in our DFT code (2 atoms): 53 s on one H200.", "r²SCAN relaxation and single point, in our DFT code (168 atoms): 12 s on one H200.", "single points in r²SCAN, HSE06, DD-PBE0, HISS, with the search for lower states, in our DFT code (168 atoms): 120 s on one H200.", "single points in HSE06, with the search for lower states, in our DFT code (168 atoms): 39 s on one H200."]}